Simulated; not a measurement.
{"formula": "Mg2MnMoO6", "space_group": "P1", "property": "magnetic ground state among collinear orders", "method": {"name": "r²SCAN+U (U = 1.7 eV on Mn and 2.7 eV on Mo)", "program": "dft", "known_error": "On oxides and halides with a U in our tests, it told rightly whether a magnet has a net moment or is an antiferromagnet in 158 of 184, missed measured ordered moments by 0.3 μB on average, and gave an order to 10 of 11 that really have none. Its competing phases and elements may have used any of our builds. Put on one zero, their energies agreed within 0.13 meV per atom in nine of ten, but about one magnetic run in fifty ended in another state."}, "notes": ["The moments are spins alone, and a site's is that within a sphere whose radius is about 0.4 of its atom's shortest bond. That holds only a third to three quarters of a 4d or 5d ion's spin.", "A label such as O5 counts that element's sites, in the structure's order.", "The gap in r²SCAN+U may be too narrow, but a U on Mo or W can also open a gap in a crystal that is really a metal."], "caution": "Some of these results are doubtful; see the notes after them.", "structure": {"cell": {"a": 5.067, "b": 5.109, "c": 5.426, "alpha": 117.69, "beta": 90.26, "gamma": 118.12}, "sites": [["Mg", "1a", 0, 0, 0], ["Mg", "1a", 0.4868, 0.0056, 0.5094], ["Mn", "1a", 0.2034, 0.4277, 0.633], ["Mo", "1a", 0.6992, 0.4152, 0.1282], ["O", "1a", 0.0787, 0.5165, 0.3435], ["O", "1a", 0.3003, 0.237, 0.8261], ["O", "1a", 0.4054, 0.2361, 0.3294], ["O", "1a", 0.6033, 0.949, 0.8453], ["O", "1a", 0.7729, 0.8578, 0.2989], ["O", "1a", 0.915, 0.5133, 0.8272]], "relaxed_in": "r²SCAN+U (U = 1.7 eV on Mn and 2.7 eV on Mo)", "starting_structure": "a calculated one from the Alexandria database"}, "values": {"magnetic_order": "ferromagnetic", "kind_of_order_is_decided_in_this_method": true, "net_moment_μB_per_formula_unit": 5.0, "magnetisation_T": 0.55, "site_moments_μB": {"Mn": 3.4, "Mo": 0.53, "O5": -0.03}, "list_of_orders": [{"order": "parallel spins", "energy_meV_per_magnetic_atom": 0}, {"order": "spins opposed in none of the Mn–Mo pairs at 3.70 Å, 1/3 at 3.72 Å, half at 3.79 Å and none at 3.89 Å", "energy_meV_per_magnetic_atom": 2.2}, {"order": "spins opposed in none of the Mn–Mo pairs at 3.70 Å, 2/3 at 3.72 Å, none at 3.79 Å and all at 3.89 Å", "energy_meV_per_magnetic_atom": 3.3}, {"order": "spins opposed in none of the Mn–Mo pairs at 3.70 Å, 2/3 at 3.72 Å, all at 3.79 Å and none at 3.89 Å", "energy_meV_per_magnetic_atom": 3.9}, {"order": "spins opposed in all of the Mn–Mo pairs at 3.70 Å, 1/3 at 3.72 Å, none at 3.79 Å and none at 3.89 Å", "energy_meV_per_magnetic_atom": 27}, {"order": "Mn opposed to Mo (spins opposed in all of the Mn–Mo pairs at 3.70 Å, all at 3.72 Å, all at 3.79 Å and all at 3.89 Å)", "energy_meV_per_magnetic_atom": 59}]}, "ground_state": {"method": "r²SCAN+U", "program": "dft", "energy_above_hull_meV_per_atom": 50}, "notes_on_the_results": {"notes": ["By their coarse meshes of k-points, the list's energies can be several meV off.", "This is the lowest state found from 18 collinear starts. The list's distances and energies, per Mn or Mo atom, are from rougher runs with fewer k-points, on the structure relaxed from parallel spins. With the two compared states relaxed and with the full k-points, the best other state (spins opposed in none of the pairs at 3.70 Å, 2/3 at 3.72 Å, none at 3.79 Å and all at 3.89 Å) lies 2.3 meV per Mn or Mo atom higher. The list leaves out further states, from +6.9 up.", "The electrons with a U may settle in several states, and this is the lowest that a search found in this cell."]}}